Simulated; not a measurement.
{"formula": "Fr2RbH3", "space_group": "I4/mmm", "property": "relaxed structure and formation energy", "method": {"name": "r²SCAN+rVV10", "program": "dft", "known_error": "On compounds with a large volume per atom in our tests, it missed measured formation enthalpies by 0.06 eV per atom and volumes by 1.7% on average."}, "notes": ["A learned potential took the relaxation's first steps, and DFT finished it. No distortion of lower symmetry was looked for, except any that an order of spins or orbitals brings, so the crystal may be unstable against one.", "The values with spin–orbit coupling rest on a further run, with no atom moved. All the others leave it out.", "The hull is built from a list of measured and predicted phases of these elements, in the same method. Most of those were relaxed by a learned potential and then loosely by DFT, which in a few left the potential's cell as it was.", "The formation energy leaves out zero-point energy, which matters with so much hydrogen.", "A label such as H1 counts that element's sites, in the structure's order.", "The formation energy is relative to bcc Fr (a calculated form, as the solid has never been made), bcc Rb and H₂ molecules.", "Our list of phases has no other structure of this formula, so none was compared.", "Nearly all the compounds of Fr from which the hull is built are copies of like elements' compounds, so a missing competing phase is likelier than usual.", "Francium has no stable isotope, so this crystal is radioactive.", "The gap in r²SCAN+rVV10 is typically 20 to 30% too narrow, by our tests."], "values": {"formation_energy_eV_per_atom": -0.233, "energy_above_hull_meV_per_atom": 11, "band_gap_eV": 2.42, "gap_is_direct": true, "least_direct_gap_eV": 2.42, "density_g_per_cm3": 4.82, "volume_Å3_per_atom": 30.71, "magnetic_order": "none", "formation_energy_with_spin_orbit_eV_per_atom": -0.236, "band_gap_with_spin_orbit_eV": 2.4, "least_direct_gap_with_spin_orbit_eV": 2.4, "dimensions_of_bonding": 3, "is_polar": false, "nearest_neighbours_Å": {"Rb–H": 2.95, "Fr–H": 3.14}, "neighbours": {"Fr": "6 H (4 at 3.14, 1 at 3.15 and 1 at 3.27 Å) [FrH₆ octahedron, angles 86 to 94°]", "Rb": "6 H (2 at 2.95 and 4 at 3.14 Å) [RbH₆ octahedron]", "H1": "4 Rb at 3.14 Å and 2 Fr at 3.15 Å", "H2": "1 Rb at 2.95 Å and 5 Fr (4 at 3.14 and 1 at 3.27 Å)"}, "lowest_mixture_of_other_formulas": [{"formula": "FrH", "space_group": "Fm-3m", "share_of_atoms": 0.667, "formation_energy_eV_per_atom": -0.226, "structure_is_by_analogy": true}, {"formula": "RbH", "space_group": "Fm-3m", "share_of_atoms": 0.333, "formation_energy_eV_per_atom": -0.279, "structure_is_from": "the Materials Project"}], "energy_above_that_mixture_meV_per_atom": 11}, "structure": {"cell": {"a": 4.435, "c": 18.738}, "sites": [["Fr", "4e", 0, 0, 0.332], ["Rb", "2a", 0, 0, 0], ["H", "2b", 0, 0, 0.5], ["H", "4e", 0, 0, 0.1573]], "relaxed_in": "r²SCAN+rVV10", "before_relaxation": {"source": "a guess, made by putting other elements into another crystal's structure, with its cell estimated from like compounds, by learned potentials and a fit to DFT's volumes", "space_group": "I4/mmm", "cell": {"a": 4.495, "c": 19.026}, "sites": [["Fr", "4e", 0, 0, 0.3328], ["Rb", "2a", 0, 0, 0], ["H", "2b", 0, 0, 0.5], ["H", "4e", 0, 0, 0.1599]]}}, "notes_on_the_results": {"notes": ["The relaxed crystal is itself among the listed phases, one built by analogy with a form of Cs₂RbH₃.", "No moments survive from a start with parallel spins.", "The band gap is direct, at the zone-boundary point k = (0.5, 0, 0.5). Here k is in the reciprocal axes of the conventional cell."]}, "run_times": {"relaxation_and_ground_state": ["The learned potential PET-MAD, first guess at the structure, which DFT may not use (6 atoms): 10 s on 4 vCPUs (Intel Xeon).", "r²SCAN+rVV10 single point, 3 runs (6 atoms): from 17 s (75 k-points) to 51 s (75 k-points, spin-polarised) on 4 vCPUs (Intel Xeon), summing to 91 s.", "r²SCAN+rVV10 relaxation (6 atoms, 75 k-points, 5 steps): 63 s on 4 vCPUs (Intel Xeon).", "r²SCAN+rVV10 single point with band energies, 2 runs (6 atoms, 75 k-points): 14 s (bands at 18 k-points) and 15 s (bands at 55 k-points) on 4 vCPUs (Intel Xeon).", "r²SCAN+rVV10+SOC single point with band energies (6 atoms, 75 k-points, bands at 7 k-points): 38 s on 4 vCPUs (Intel Xeon).", "Together these used 15 vCPU-minutes."]}}